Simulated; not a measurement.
{"formula": "Sr3IrO6", "space_group": "R-3", "property": "effective masses", "method": {"name": "r²SCAN without spin–orbit coupling or phonons, as the bare bands' conductivity masses, averaged over each edge's carriers at 300 K", "program": "The DFT code and BoltzTraP2 26.3.1", "known_error": "We have no test on magnets or on bands as narrow as its electrons' and holes', whose masses depend strongly on the functional, and whose real carriers often hop as small polarons."}, "notes": ["A carrier's mass is the harmonic mean over directions.", "The distance to the next band is the least at one k-point, among the states within 0.1 eV of the edge.", "A density-of-states mass is that of one band with both spins which would hold as many carriers.", "Spin–orbit coupling on its heavy atoms can change the masses markedly.", "The moments are held in their order, which a real crystal may have lost at 300 K. Another order, even of nearly the same energy, can halve or double a heavy mass.", "Coordinates of k are in the reciprocal axes of the conventional cell.", "The remaining notes are on the crystal's structure and ground state.", "With spin–orbit coupling a gap in r²SCAN is usually too narrow, so it needn't be nearer the real one than the gap without.", "The magnetic orders were compared without spin–orbit coupling, which is strong on Ir, and can change which is lowest.", "r²SCAN can choose the wrong magnetic order, or give one to a crystal that really has none."], "caution": "Some of these results are doubtful; see the notes after them.", "structure": {"cell": {"a": 9.841, "c": 11.389}, "sites": [["Sr", "18f", 0.0409, 0.27, 0.2039], ["Ir", "3a", 0, 0, 0], ["Ir", "3b", 0, 0, 0.5], ["O", "18f", 0.0261, 0.1724, 0.9014], ["O", "18f", 0.0255, 0.1768, 0.4059]], "relaxed_in": "r²SCAN", "starting_structure": "a calculated one from the Alexandria database"}, "values": {"electron_mass_mₑ": 6.1, "electron_masses_by_direction_mₑ": {"in the ab plane": 5.8, "along c": 6.8}, "electron_density_of_states_mass_mₑ": 5.3, "effective_density_of_conduction_states_at_300_K_per_cm3": 3.1e+20, "conduction_bottom_at": "zone-boundary point k = (0, 1, 0.5)", "distance_to_the_next_conduction_band_of_its_spin_eV": 0.04, "distance_to_the_conduction_bottom_of_the_other_spin_eV": 0.08, "hole_mass_mₑ": 5.4, "hole_masses_by_direction_mₑ": {"in the ab plane": 5.4, "along c": 5.3}, "hole_density_of_states_mass_mₑ": 2.9, "effective_density_of_valence_states_at_300_K_per_cm3": 1.3e+20, "valence_top_at": "Γ", "distance_to_the_next_valence_band_of_its_spin_eV": 0.0, "distance_to_the_valence_top_of_the_other_spin_eV": 0.17}, "ground_state": {"method": "r²SCAN", "program": "dft", "energy_above_hull_meV_per_atom": 38, "magnetic_order": "ferrimagnetic"}, "notes_on_the_results": {"notes": ["The gap of these bands, 0.93 eV, is well under HSE06's, 2.15, so their edges may be other states than the real ones, or have other shapes.", "The remaining notes are on the crystal's structure and ground state.", "The crystal lies 38 meV per atom above another structure of this formula, one built by analogy with a form of Sr₃WO₆, in space group P1.", "Its opposed Ir moments are equal, as in an antiferromagnet, and it counts as ferrimagnetic only because no symmetry relates their sites.", "Without a U, the gap in r²SCAN of a compound with moments on an open d shell can be several times too narrow."]}, "run_times": {"this_property": ["r²SCAN single point with band energies, 5 runs (20 atoms, 128 k-points, spin-polarised): from 12 s (bands at 35 k-points) to 43 s (bands at 271 k-points) on 16 vCPUs (AMD EPYC), summing to 2.7 min.", "BoltzTraP2, band interpolation and Boltzmann transport (20 atoms, 12 bands, 514 irreducible k-points): 5 s on 4 vCPUs (Intel Xeon).", "Together these used 43 vCPU-minutes."]}}